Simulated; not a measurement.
{"formula": "RbKAgF6", "space_group": "Cm", "property": "phonon spectrum", "method": {"name": "harmonic phonons by finite displacements in r²SCAN", "program": "The DFT code for the forces and phonopy 4.13 for the interpolation, with our own scripts for the force constants and sums", "known_error": "In our tests of r²SCAN on magnetic insulators, mostly with a U, the highest optical frequency at Γ, without any longitudinal shift, was typically 1% from the measured one and at worst 35% (17 crystals), and the entropy, which lacks the spins' part, up to 22% too low (4)."}, "notes": ["The force constants are from frozen waves at 6 distinct wavevectors, on a superlattice that is at least 9 Å across.", "The LO–TO splitting is from Born charges and ε∞ found by perturbation theory with PBEsol+U, on the crystal as relaxed in PBEsol+U, with a U of 5 eV on Ag, so the longitudinal modes and the highest frequency are less sure than the rest.", "The optical frequencies at Γ are without the shift of the longitudinal modes.", "On a superlattice under 10 Å across the displacements may be off by 5% or more, since it has few of the long waves on which they rest.", "The sums over the modes are given whether or not the crystal survives to each temperature, and leave out anharmonicity, thermal expansion and the spins' part.", "An instability between the calculated wavevectors could be missed, as could a weak one to a uniform strain.", "The Debye temperature is that of a Debye spectrum with the same mean frequency, and can lie far from the usual one, which rests on the sound waves.", "The dispersion's lines are in the reciprocal axes of the conventional cell, and run from Γ up to the wave that doubles the primitive cell. A point with * is interpolated, which is least sure for the lowest branches, and can make a real mode imaginary. At ζ = 0 the longitudinal modes have their shift for that direction. On a superlattice under 10 Å across, a low mode with * can be off by half or more, as one was in our test of HfVGe.", "Wavevectors q are in the reciprocal axes of the conventional cell.", "The remaining notes are on the crystal's structure and ground state.", "r²SCAN can choose the wrong magnetic order, or give one to a crystal that really has none."], "caution": "The crystal's structure or ground state is in some doubt; see the notes after the results.", "values": {"has_imaginary_modes": false, "highest_frequency_cm-1": 609, "optical_frequencies_at_gamma_cm-1": [68, 77, 86, 91, 97, 101, 102, 106, 111, 178, 186, 203, 204, 216, 234, 236, 256, 260, 316, 355, 421, 514, 582, 584], "highest_longitudinal_frequency_at_gamma_cm-1": 606, "frequencies_at_zone_boundary_cm-1": {"q = (1/2, 1/2, 0)": [42, 49, 69, 77, 82, 89, 93, 95, 97, 110, 117, 124, 183, 184, 197, 213, 221, 226, 230, 255, 267, 343, 362, 423, 509, 574, 606], "q = (0, 0, 1/2)": [44, 50, 72, 82, 84, 85, 89, 94, 99, 105, 106, 115, 172, 174, 197, 203, 208, 234, 250, 261, 263, 330, 356, 426, 514, 576, 599], "q = (1, 0, 0)": [49, 49, 67, 70, 74, 82, 91, 94, 102, 115, 116, 125, 173, 182, 193, 206, 222, 232, 238, 260, 260, 314, 359, 428, 509, 582, 592], "q = (1, 0, 1/2)": [50, 63, 67, 78, 81, 88, 96, 102, 106, 113, 113, 115, 166, 171, 179, 193, 213, 242, 245, 261, 272, 332, 359, 419, 508, 575, 594], "q = (1/2, 1/2, 1/2)": [56, 66, 71, 84, 88, 88, 92, 100, 102, 108, 112, 115, 170, 174, 179, 208, 215, 229, 242, 262, 273, 351, 375, 422, 508, 581, 587]}, "dispersion_cm-1": {"(ζ, 0, 0)": {"ζ = 0": [0, 0, 0, 68, 77, 86, 91, 100, 102, 104, 106, 138, 178, 187, 203, 205, 216, 234, 236, 256, 260, 316, 355, 438, 514, 582, 591], "ζ = 1/2*": [29, 29, 56, 69, 78, 80, 89, 96, 99, 111, 113, 133, 175, 185, 198, 205, 219, 233, 236, 258, 260, 315, 359, 431, 511, 582, 591], "ζ = 1": [49, 49, 67, 70, 74, 82, 91, 94, 102, 115, 116, 125, 173, 182, 193, 206, 222, 232, 238, 260, 260, 314, 359, 428, 509, 582, 592]}, "(0, ζ, 0)": {"ζ = 0": [0, 0, 0, 68, 77, 86, 91, 97, 101, 106, 111, 136, 183, 186, 204, 208, 216, 233, 236, 256, 263, 316, 355, 421, 514, 584, 606], "ζ = 1/2*": [39, 57, 70, 75, 79, 85, 93, 95, 100, 106, 116, 129, 181, 187, 201, 210, 222, 226, 230, 256, 267, 346, 354, 425, 509, 574, 607], "ζ = 1": [49, 49, 67, 70, 74, 82, 91, 94, 102, 115, 116, 125, 173, 182, 193, 206, 222, 232, 238, 260, 260, 314, 359, 428, 509, 582, 592]}, "(0, 0, ζ)": {"ζ = 0": [0, 0, 0, 68, 77, 88, 97, 101, 102, 106, 111, 122, 178, 195, 203, 204, 216, 234, 240, 256, 260, 316, 355, 428, 514, 582, 598], "ζ = 1/4*": [28, 32, 54, 71, 83, 87, 93, 98, 99, 106, 108, 119, 175, 183, 202, 202, 213, 233, 247, 259, 261, 323, 355, 427, 514, 579, 599], "ζ = 1/2": [44, 50, 72, 82, 84, 85, 89, 94, 99, 105, 106, 115, 172, 174, 197, 203, 208, 234, 250, 261, 263, 330, 356, 426, 514, 576, 599]}}, "density_of_states": {"bin_width_cm-1": 40, "percent_of_modes": [1, 14, 27, 2, 11, 12, 10, 0, 6, 1, 4, 0, 4, 0, 7, 1]}, "mean_frequency_cm-1": 215, "mean_frequency_by_element_cm-1": {"Rb": 89, "K": 98, "Ag": 234, "F": 253}, "debye_temperature_of_the_mean_frequency_K": 413, "widest_gap_cm-1": 62, "branch_groups": [{"branches": 12, "range_cm-1": [0, 138], "kinetic_energy_percent": {"F": 37, "K": 25, "Rb": 25, "Ag": 13}}, {"branches": 9, "range_cm-1": [166, 273], "kinetic_energy_percent": {"F": 93}}, {"branches": 2, "range_cm-1": [314, 375], "kinetic_energy_percent": {"F": 99}}, {"branches": 1, "range_cm-1": [419, 445], "kinetic_energy_percent": {"F": 73, "Ag": 27}}, {"branches": 1, "range_cm-1": [507, 514], "kinetic_energy_percent": {"F": 100}}, {"branches": 2, "range_cm-1": [574, 609], "kinetic_energy_percent": {"F": 72, "Ag": 28}}], "zero_point_energy_meV_per_atom": 40.0, "vibrational_free_energy_meV_per_atom": {"50 K": 39, "100 K": 35, "200 K": 17, "298 K": -12, "600 K": -140, "1000 K": -368}, "vibrational_entropy_J_per_K_mol_atoms": {"50 K": 4.2, "100 K": 11.6, "200 K": 23.5, "298 K": 31.9, "600 K": 48.2, "1000 K": 60.7}, "isochoric_heat_capacity_J_per_K_mol_atoms": {"50 K": 7.5, "100 K": 14.1, "200 K": 19.9, "298 K": 22.2, "600 K": 24.1, "1000 K": 24.6}, "isochoric_specific_heat_at_298_K_J_per_g_K": 0.576, "mean_on_site_force_constant_N_per_m": {"Rb": 44, "K": 24, "Ag": 609, "F": 97}, "rms_displacement_along_one_axis_at_298_K_Å": {"Rb": 0.128, "K": 0.159, "Ag": 0.11, "F": 0.155}, "rms_displacement_along_one_axis_at_0_K_Å": {"Rb": 0.05, "K": 0.069, "Ag": 0.04, "F": 0.073}, "rms_displacement_by_axis_at_298_K_Å": {"Rb": {"a": 0.127, "b": 0.125, "c": 0.132}, "K": {"a": 0.155, "b": 0.153, "c": 0.167}, "Ag": {"a": 0.103, "b": 0.107, "c": 0.12}, "F": {"a": 0.151, "b": 0.155, "c": 0.158}}}, "structure": {"cell": {"a": 10.416, "b": 5.764, "c": 4.718, "beta": 90.13}, "sites": [["Rb", "2a", 0, 0, 0], ["K", "2a", 0.3441, 0, 0.5614], ["Ag", "2a", 0.6709, 0, 0.2842], ["F", "2a", 0.4946, 0, 0.0638], ["F", "2a", 0.844, 0, 0.5115], ["F", "4b", 0.0966, 0.259, 0.5138], ["F", "4b", 0.2466, 0.2573, 0.0585]], "relaxed_in": "r²SCAN", "starting_structure": "a calculated one from the Alexandria database"}, "ground_state": {"method": "r²SCAN", "program": "dft", "energy_above_hull_meV_per_atom": 4, "magnetic_order": "antiferromagnetic"}, "notes_on_the_results": {"notes": ["The zone's boundary is listed only where a wave doubles the cell. The softest mode there has 43% of its kinetic energy on Ag, 42% on F and 11% on Rb, and moves the atoms mostly along c. F moves furthest.", "The forces are those of its calculated antiferromagnetic order at 0 K.", "The remaining notes are on the crystal's structure and ground state.", "Without a U, the gap in r²SCAN of a compound with moments on an open d shell can be several times too narrow."]}, "run_times": {"this_property": ["r²SCAN single point, 135 runs (spin-polarised): from 13 s (18 atoms, 192 k-points) to 2.3 min (36 atoms, 96 k-points) on 16 vCPUs, summing to 2.3 h.", "PBEsol+U single point, 4 runs (18 atoms, spin-polarised): from 10 s (16 k-points, light settings) to 18 s (36 k-points) on 4 vCPUs, summing to 56 s.", "PBEsol+U single point, 2 runs (18 atoms, spin-polarised): 15 s (128 k-points) and 24 s (140 k-points) on 16 vCPUs (Intel Xeon).", "PBEsol+U search for the lowest filling of the orbitals, 2 runs (18 atoms, 8 k-points, spin-polarised, light settings): 7 to 10 s each on 4 vCPUs (Intel Xeon).", "PBEsol+U relaxation (18 atoms, 64 k-points, spin-polarised, 8 steps): 32 s on 16 vCPUs (Intel Xeon).", "PBEsol+U single point with band energies, 3 runs (18 atoms, 140 k-points, spin-polarised): from 13 s (bands at 40 k-points) to 76 s (bands at 151 k-points) on 16 vCPUs, summing to 1.8 min.", "PBEsol+U DFPT permittivity and Born charges with their ground state (18 atoms, 80 k-points, 320-point k-mesh for the field's response in a reduced basis, spin-polarised): 5.1 min on 16 vCPUs (Intel Xeon).", "phonopy, phonon spectrum and thermal properties from given force constants (9 atoms): 5 s on 4 vCPUs (AMD EPYC).", "phonopy, phonon density of states from given force constants (9 atoms): 3 s on 4 vCPUs (AMD EPYC).", "phonopy, phonon dispersion from given force constants (9 atoms): 2 s on 4 vCPUs (AMD EPYC).", "Together these used 39 vCPU-hours."]}}